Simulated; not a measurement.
{"formula": "CeEuCoH6", "space_group": "F-43m", "property": "electric field gradients and quadrupole couplings", "method": {"name": "r²SCAN", "program": "dft", "known_error": "These runs use the DFT code's usual PAW data, as the ground state did."}, "notes": ["The gradients are for atoms at rest. Vzz is the tensor's principal value of largest size. A coupling is the size of eQVzz/h, for the isotope's tabulated quadrupole moment Q (Stone, IAEA, INDC(NDS)-0833, 2021).", "Spin–orbit coupling is left out, which can move the gradients at and beside Ce and Eu. In our tests it moved some heavy elements' by next to nothing, and Bi's in Bi₂Se₃ by over half.", "We haven't compared a gradient at Eu with measurement, so the known error doesn't cover it.", "The gradients are those of the magnetic state, whose order, uneven filling of the orbitals or slight distortion can give a site a gradient or an asymmetry that the structure's symmetry forbids. Where it makes a site's atoms differ, the largest is given. An NQR line leaves out the hyperfine field of that order, which would split it.", "Our tests had no ²H.", "The remaining notes are on the crystal's structure and ground state.", "r²SCAN leaves the 4f electron of trivalent Ce at the Fermi level, which can make an insulator a metal. A partly filled 4f shell has several states in r²SCAN, and a calculation can end in one that is up to 0.1 eV per atom above the lowest. r²SCAN can make the volume of a compound of divalent Eu 5% too small.", "r²SCAN puts europium's filled 4f states too high, so the real gap may be much wider than r²SCAN's.", "r²SCAN can choose the wrong magnetic order, or give one to a crystal that really has none.", "r²SCAN puts the magnetic metals Cr, Fe and Co too low in energy beside many of their compounds, so this crystal's energy above the hull may be too high."], "caution": "The crystal's structure or ground state is in some doubt; see the notes after the results.", "values": {"sites": {"Ce": {"Vzz_1e21_V_per_m2": null}, "Eu": {"Vzz_1e21_V_per_m2": -0.4, "asymmetry": 0.0, "isotope": "151Eu", "quadrupole_coupling_size_MHz": 8.65, "highest_NQR_line_MHz": 2.6}, "Co": {"Vzz_1e21_V_per_m2": 0.43, "asymmetry": 0.0, "isotope": "59Co", "quadrupole_coupling_size_MHz": 4.4, "highest_NQR_line_MHz": 0.944}, "H": {"Vzz_1e21_V_per_m2": 0.34, "asymmetry": 0.12, "Vzz_axis": "along ⟨100⟩ (towards a neighbouring Co)", "isotope": "2H", "quadrupole_coupling_size_MHz": 0.024, "highest_NQR_line_MHz": 0.018}}}, "structure": {"cell": {"a": 7.24}, "sites": [["Ce", "4a", 0, 0, 0], ["Eu", "4b", 0.5, 0.5, 0.5], ["Co", "4c", 0.25, 0.25, 0.25], ["H", "24g", 0.017, 0.25, 0.25]], "relaxed_in": "r²SCAN", "starting_structure": "a calculated one, made by putting other elements into a structure from the Materials Project or the Crystallography Open Database and relaxing it with the learned potential PET-OMat"}, "ground_state": {"method": "r²SCAN", "program": "dft", "energy_above_hull_meV_per_atom": 17, "magnetic_order": "antiferromagnetic", "kind_of_order_is_decided_in_this_method": false}, "notes_on_the_results": {"notes": ["In 10²¹ V/m², Vzz comes out as +1.12 (asymmetry 0.00) at Ce. That isn't given as a value, since the f shell may be partly filled, and this calculation can't be relied on for which of its orbitals are filled.", "Among the atoms of H, Vzz lies along 6 different directions.", "The remaining notes are on the crystal's structure and ground state.", "The magnetic order is undecided, since the lowest states are too close to rank with confidence.", "In its magnetic order, a distortion strains the crystal by up to 0.5% and shifts atoms by up to 0.03 Å, which is averaged out in the structure that is given."]}, "run_times": {"this_property": ["r²SCAN single point with electric field gradients (18 atoms, 1,323 k-points, spin-polarised): 3.5 min on 4 vCPUs (Intel Xeon).", "r²SCAN single point with electric field gradients on a coarser k-mesh as a check (18 atoms, 500 k-points, spin-polarised): 86 s on 4 vCPUs (Intel Xeon).", "Together these used 20 vCPU-minutes."]}}